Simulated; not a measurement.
{"formula": "TlSr3RhO6", "space_group": "R-3c", "property": "relaxed structure and formation energy", "method": {"name": "r²SCAN", "program": "dft", "known_error": "On oxides and halides in our tests, it missed measured formation enthalpies by 0.07 eV per atom and volumes by 1% on average. Its competing phases and elements may have used any of our builds. Put on one zero, their energies agreed within 0.13 meV per atom in nine of ten, but about one magnetic run in fifty ended in another state."}, "notes": ["A learned potential took the relaxation's first steps, and DFT finished it. No distortion of lower symmetry was looked for, except any that an order of spins or orbitals brings, so the crystal may be unstable against one.", "The values with spin–orbit coupling rest on a further run, with no atom moved. All the others leave it out.", "The hull is built from a list of measured and predicted phases of these elements, in the same method. Most of those were relaxed by a learned potential and then loosely by DFT, which in a few left the potential's cell as it was.", "In our tests the cohesive energies of 22 transition metals missed by 0.4 eV per atom on average, and a compound carries its elements' errors in proportion.", "Without spin–orbit coupling, which lowers free atoms of Tl, Pb, Bi and Po, the cohesive energy is too high.", "The formation energy is relative to hcp Tl, fcc Sr (ferromagnetic in r²SCAN, unlike the real metal; the moments lower that metal by about 8 meV per Sr atom), fcc Rh and O₂ molecules.", "Our list of phases has no other structure of this formula, so none was compared."], "caution": "Some of these results are doubtful; see the notes after them.", "values": {"formation_energy_eV_per_atom": -2.158, "energy_above_hull_meV_per_atom": 0, "cohesive_energy_eV_per_atom": 4.88, "band_gap_eV": 0.89, "gap_is_direct": false, "least_direct_gap_eV": 1.0, "density_g_per_cm3": 7.04, "volume_Å3_per_atom": 14.28, "magnetic_order": "none", "formation_energy_with_spin_orbit_eV_per_atom": -2.151, "band_gap_with_spin_orbit_eV": 0.88, "least_direct_gap_with_spin_orbit_eV": 0.94, "dimensions_of_bonding": 3, "is_polar": false, "nearest_neighbours_Å": {"Rh–O": 2.06, "Tl–O": 2.32, "Sr–O": 2.56}, "neighbours": {"Tl": "6 O at 2.32 Å [distorted TlO₆ trigonal prism]", "Sr": "8 O (2 at 2.56, 2 at 2.64 and 4 at 2.68 Å)", "Rh": "6 O at 2.06 Å [RhO₆ octahedron, angles 85 to 95°]", "O": "1 Rh at 2.06 Å, 1 Tl at 2.32 Å and 4 Sr (1 at 2.56, 1 at 2.64 and 2 at 2.68 Å)"}, "shortest_distances_of_other_pairs_Å": {"Tl–Rh": 2.95, "Sr–Rh": 3.2, "Tl–Sr": 3.53, "Sr–Sr": 3.63}, "lowest_mixture_of_other_formulas": [{"formula": "Sr2RhO4", "space_group": "I4_1/acd", "share_of_atoms": 0.477, "formation_energy_eV_per_atom": -2.217, "structure_is_from": "the Materials Project"}, {"formula": "Sr4RhO6", "space_group": "R-3c", "share_of_atoms": 0.25, "formation_energy_eV_per_atom": -2.512, "structure_is_from": "the Materials Project"}, {"formula": "Tl2SrO4", "space_group": "Pnma", "share_of_atoms": 0.159, "formation_energy_eV_per_atom": -1.486, "structure_is_from": "the Materials Project"}, {"formula": "Tl2SrO2", "space_group": "R-3m", "share_of_atoms": 0.114, "formation_energy_eV_per_atom": -1.621, "structure_is_from": "Alexandria"}], "energy_above_that_mixture_meV_per_atom": -51}, "structure": {"cell": {"a": 9.594, "c": 11.82}, "sites": [["Tl", "6a", 0, 0, 0.25], ["Sr", "18e", 0.3675, 0, 0.25], ["Rh", "6b", 0, 0, 0], ["O", "36f", 0.0206, 0.1774, 0.3917]], "relaxed_in": "r²SCAN", "before_relaxation": {"source": "a guess, made by putting other elements into another crystal's structure, and relaxing or resizing it with learned potentials", "space_group": "R-3c", "cell": {"a": 9.603, "c": 11.772}, "sites": [["Tl", "6a", 0, 0, 0.25], ["Sr", "18e", 0.3673, 0, 0.25], ["Rh", "6b", 0, 0, 0], ["O", "36f", 0.0215, 0.1779, 0.392]]}}, "notes_on_the_results": {"notes": ["Through its 6 O, Tl shares faces with 2 Rh, edges with 9 Sr, and corners with 6 Sr. Through its 8 O, Sr shares faces with 4 Sr and 2 Rh, edges with 3 Tl and 4 Sr, and corners with 2 Tl, 4 Sr and 2 Rh. Through its 6 O, Rh shares faces with 2 Tl and 6 Sr, and corners with 6 Sr.", "The relaxed crystal is itself among the listed phases, one built by analogy with a form of Sr₃InRhO₆.", "No moments survive from a start with parallel spins.", "The band gap is indirect, from the zone-boundary point k = (0, 0.5, 1) to Γ. The least direct gap lies at Γ. Here k is in the reciprocal axes of the conventional cell.", "In our tests on compounds of Rh, Ir, Pd, Pt or Au with oxygen or a halogen, so narrow a gap in r²SCAN was typically 45 to 65% narrower than HSE06's, which may itself be too wide."]}, "run_times": {"relaxation_and_ground_state": ["The learned potential PET-MAD, first guess at the structure, which DFT may not use (22 atoms): 9 s on 4 vCPUs (Intel Xeon).", "r²SCAN single point, 3 runs (22 atoms): from 17 s (54 k-points) to 39 s (128 k-points) on 4 vCPUs (Intel Xeon), summing to 84 s.", "r²SCAN relaxation (22 atoms, 54 k-points, 5 steps): 9 s on 16 vCPUs (AMD EPYC).", "r²SCAN single point with band energies (22 atoms, 108 k-points, bands at 69 k-points): 12 s on 16 vCPUs (Intel Xeon).", "r²SCAN single point with band energies (22 atoms, 108 k-points, bands at 9 k-points): 41 s on 4 vCPUs (Intel Xeon).", "r²SCAN+SOC single point with band energies (22 atoms, 54 k-points, bands at 10 k-points): 29 s on 16 vCPUs (Intel Xeon).", "Together these used 22 vCPU-minutes."]}}